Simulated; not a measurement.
{"formula": "Ti2VO6", "space_group": "Pnnm", "property": "magnetic ground state among collinear orders", "method": {"name": "r²SCAN+U (U = 1.4 eV on Ti and 1 eV on V)", "program": "dft", "known_error": "On oxides and halides with a U in our tests, it told rightly whether a magnet has a net moment or is an antiferromagnet in 158 of 184, missed measured ordered moments by 0.3 μB on average, and gave an order to 10 of 11 that really have none. Its competing phases and elements may have used one too. Put on one zero, their energies agreed within 0.13 meV per atom in nine of ten, but about one magnetic run in fifty ended in another state."}, "notes": ["The moments are spins alone, and a site's is that within a sphere whose radius is about 0.4 of its atom's shortest bond.", "A label such as O1 counts that element's sites, in the structure's order.", "A U can give moments to a compound with one d electron that really has none, as it does the metal SrVO₃, and VO₂, whose ions really pair."], "caution": "Some of these results are doubtful; see the notes after them.", "structure": {"cell": {"a": 4.665, "b": 4.969, "c": 8.412}, "sites": [["Ti", "4e", 0, 0, 0.1932], ["V", "2c", 0, 0.5, 0], ["O", "4g", 0.1867, 0.18, 0], ["O", "8h", 0.2337, 0.6668, 0.1712]], "relaxed_in": "r²SCAN+U (U = 1.4 eV on Ti and 1 eV on V)", "starting_structure": "a calculated one from the Alexandria database"}, "values": {"magnetic_order": "antiferromagnetic", "kind_of_order_is_decided_in_this_method": true, "net_moment_μB_per_formula_unit": 0.0, "site_moments_μB": {"V": [0.75, -0.75], "O1": [0.04, -0.04]}, "list_of_orders": [{"order": "the ground state's order (spins opposed in none of the V–V pairs at 4.67 Å, none at 4.97 Å and all at 5.41 Å)", "energy_meV_per_magnetic_atom": -2.1}, {"order": "spins opposed in none of the V–V pairs at 4.67 Å, none at 4.97 Å and half at 5.41 Å", "energy_meV_per_magnetic_atom": -1.0}, {"order": "spins opposed in all of the V–V pairs at 4.67 Å, none at 4.97 Å and half at 5.41 Å", "energy_meV_per_magnetic_atom": -0.7}, {"order": "spins opposed in none of the V–V pairs at 4.67 Å, all at 4.97 Å and half at 5.41 Å", "energy_meV_per_magnetic_atom": -0.7}, {"order": "parallel spins", "energy_meV_per_magnetic_atom": 0}]}, "ground_state": {"method": "r²SCAN+U", "program": "dft", "energy_above_hull_meV_per_atom": 48}, "notes_on_the_results": {"notes": ["By their coarse meshes of k-points, the list's energies can be several meV off.", "Another structure of this formula, one from Alexandria in space group P4_2/mnm, lies 29 meV per atom below the crystal.", "Spins are parallel out to 4.97 Å, and opposed in all of the V–V pairs at 5.41 Å and in none at 6.82 Å. The spins form alternating (001) layers, 4.2 Å apart.", "This is the lowest state found from seven collinear starts. The list's distances and energies, per V, are from rougher runs with fewer k-points, on the structure relaxed from parallel spins. With the full k-points, and relaxed only where that promised a gain, this state lies 2.1 meV per V below parallel spins. Relaxing this order promised next to no gain, so its structure is the one to which the parallel start relaxed. The list leaves out further states, from −0.6 up.", "The electrons with a U may settle in several states, and this is the lowest that a search found in this cell."]}}